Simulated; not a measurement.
{"formula": "Na3AuO3", "space_group": "P4_2/mnm", "property": "relaxed structure and formation energy", "method": {"name": "r²SCAN", "program": "our DFT code", "known_error": "On oxides and halides in our tests, it missed measured formation enthalpies by 0.07 eV per atom and volumes by 1% on average. Its competing phases and elements may have used any of our builds. Put on one zero, their energies agreed within 0.13 meV per atom in nine of ten, but about one magnetic run in fifty ended in another state."}, "notes": ["A learned potential took the relaxation's first steps, and DFT finished it. No distortion of lower symmetry was looked for, except any that an order of spins or orbitals brings, so the crystal may be unstable against one.", "The values with spin–orbit coupling rest on a further run, with no atom moved. All the others leave it out. In our tests on six compounds, our DFT code and VASP differed by 0.01 eV per atom on average in the coupling's effect on the formation energy.", "The hull is built from a list of measured and predicted phases of these elements, in the same method. Most of those were relaxed by a learned potential and then loosely by DFT, which in a few left the potential's cell as it was.", "In our tests the cohesive energies of 22 transition metals missed by 0.4 eV per atom on average, and a compound carries its elements' errors in proportion.", "A label such as Na1 counts that element's sites, in the structure's order.", "The formation energy is relative to bcc Na, fcc Au and O₂ molecules.", "Our list of phases has no other structure of this formula, so none was compared.", "The relaxed crystal is itself among the listed phases, one from the Materials Project.", "In our tests on compounds of Rh, Ir, Pd, Pt or Au with oxygen or a halogen, the gap in r²SCAN was typically 30 to 50% narrower than HSE06's, which may itself be too wide."], "structure": {"cell": {"a": 9.342, "c": 4.524}, "sites": [["Na", "4f", 0.1446, 0.1446, 0], ["Na", "8i", 0.1238, 0.6214, 0], ["Au", "4f", 0.3828, 0.3828, 0], ["O", "4g", 0.3969, 0.6031, 0], ["O", "8i", 0.17, 0.3845, 0]], "relaxed_in": "r²SCAN", "before_relaxation": {"source": "a calculated one from the Materials Project", "space_group": "P4_2/mnm", "cell": {"a": 9.338, "c": 4.509}, "sites": [["Na", "4f", 0.1434, 0.1434, 0], ["Na", "8i", 0.1264, 0.6199, 0], ["Au", "4f", 0.3823, 0.3823, 0], ["O", "4g", 0.3968, 0.6032, 0], ["O", "8i", 0.1689, 0.3832, 0]]}}, "values": {"formation_energy_eV_per_atom": -1.205, "energy_above_hull_meV_per_atom": 0, "cohesive_energy_eV_per_atom": 3.37, "band_gap_eV": 2.31, "gap_is_direct": false, "least_direct_gap_eV": 2.42, "density_g_per_cm3": 5.28, "volume_Å3_per_atom": 14.1, "magnetic_order": "none", "formation_energy_with_spin_orbit_eV_per_atom": -1.221, "band_gap_with_spin_orbit_eV": 2.31, "least_direct_gap_with_spin_orbit_eV": 2.39, "dimensions_of_bonding": 3, "is_polar": false, "nearest_neighbours_Å": {"Au–O": 1.99, "Na–O": 2.25}, "neighbours": {"Na1": "4 O (2 at 2.25 and 2 at 2.33 Å) [NaO₄, with angles of 78, 101 and 153°]", "Na2": "5 O at 2.25 to 2.74 Å", "Au": "4 O (2 at 1.99 and 2 at 2.06 Å) [AuO₄ square, angles 83 to 93°]", "O1": "2 Au at 2.06 Å (97° apart) and 4 Na (2 at 2.33 and 2 at 2.56 Å)", "O2": "1 Au at 1.99 Å and 5 Na (2 at 2.25, 2 at 2.31 and 1 at 2.74 Å)"}, "shortest_distances_of_other_pairs_Å": {"Au–Au": 3.1, "Na–Na": 3.14, "Na–Au": 3.15}, "lowest_mixture_of_other_formulas": [{"formula": "Na5AuO4", "space_group": "Fddd", "share_of_atoms": 0.714, "formation_energy_eV_per_atom": -1.266, "structure_is_by_analogy": true}, {"formula": "NaAuO2", "space_group": "P2_1/c", "share_of_atoms": 0.286, "formation_energy_eV_per_atom": -0.905, "structure_is_by_analogy": true}], "energy_above_that_mixture_meV_per_atom": -42}, "measured": ["Measured: density 5.2 g/cm³."], "notes_on_the_results": {"notes": ["Through its 4 O, Na1 shares edges with 4 Na and 1 Au, and corners with 6 Na (Na–O–Na 83 to 163°) and 4 Au. Through its 5 O, Na2 shares edges with 7 Na and 1 Au, and corners with 5 Na (Na–O–Na 82 to 163°) and 4 Au. Through its 4 O, Au shares edges with 3 Na and 1 Au, and corners with 12 Na.", "No moments survive from a start with parallel spins.", "The band gap is indirect, from a point near k = (0, 0, 0.2) to A. The least direct gap lies at a point near k = (0.33, 0.25, 0). Here k is in the reciprocal axes of the conventional cell."]}, "run_times": {"relaxation_and_ground_state": ["The learned potential PET-MAD, first guess at the structure, which DFT may not use (28 atoms): 14 s on 4 vCPUs (AMD EPYC).", "Our DFT code, r²SCAN single point, 3 runs (28 atoms): from 8 s (24 k-points) to 16 s (90 k-points) on 4 vCPUs (Intel Xeon), summing to 39 s.", "Our DFT code, r²SCAN relaxation (28 atoms, 24 k-points, 6 steps): 16 s on 16 vCPUs (Intel Xeon).", "Our DFT code, r²SCAN single point with band energies, 2 runs (28 atoms, 24 k-points): 13 s (bands at 36 k-points) and 13 s (bands at 39 k-points) on 16 vCPUs (Intel Xeon).", "Our DFT code, r²SCAN+SOC single point with band energies (28 atoms, 24 k-points, bands at 13 k-points): 32 s on 16 vCPUs (Intel Xeon).", "Together these used 23 vCPU-minutes."]}}